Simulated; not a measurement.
{"formula": "GeO2", "space_group": "P4_2/mnm", "property": "point defect", "of": {"defect": "Al on Ge's site"}, "method": {"name": "HSE06 supercell at one k-point, with the atoms relaxed from where r²SCAN left them after a search in PBEsol, and corrected for its size, with r²SCAN's changes of energy in a larger supercell of 234 atoms", "program": "VASP 6.6.1, with our DFT code for the band gap and the permittivities, and pydefect 0.10.1 for the correction", "known_error": "Only two deep acceptors' levels were checked, which were 0.06 and 0.13 eV deeper than measured; it binds localised holes less deeply than our study in r²SCAN, by up to 2 eV in the widest gaps; those tests had no larger supercell and no relaxation in the hybrid."}, "notes": ["Charges from +1 to −1 were calculated, in a supercell of 96 atoms whose images lie 10.5 Å apart. There, at one mean-value k-point, away from Γ, VASP relaxed ten defect structures with PBEsol, and then, with r²SCAN, the best at each charge that the defect held. A relaxation stops, often at its first step in the second functional, once it is predicted to gain under 4 meV more in the first or 8 meV in the second, and that gain is counted. One that runs out of steps may have up to 50 meV left. The size correction (after Kumagai and Oba) uses a static permittivity of 10.4 to 14.1 by axis.", "Only the nearest neighbours are listed, so longer bonds may be left out.", "The remaining notes are on the crystal's structure and ground state.", "The gap in r²SCAN is typically 20 to 30% too narrow, by our tests."], "caution": "Some of these results are doubtful; see the notes after them.", "values": {"host_band_gap_eV": 3.76, "stable_charges": [0, -1], "further_charges_may_be_stable": true, "transition_levels": [{"charges": "0/-1", "above_valence_band_eV": null, "below_conduction_band_eV": null}]}, "structure": {"cell": {"a": 4.411, "c": 2.87}, "sites": [["Ge", "2a", 0, 0, 0], ["O", "4f", 0.306, 0.306, 0]], "relaxed_in": "r²SCAN", "starting_structure": "a measured one from the Crystallography Open Database"}, "ground_state": {"method": "r²SCAN", "program": "our DFT code", "energy_above_hull_meV_per_atom": 0, "magnetic_order": "none"}, "notes_on_the_results": {"notes": ["VASP then relaxed the perfect cell and four of the defect's structures in HSE06, on the same lattice. The perfect cell's atoms hardly moved. The valence-band top is the perfect cell's highest level, moved by r²SCAN's step from its k-point to the true top. The gap of 3.76 eV is HSE06's by our DFT code on r²SCAN's structure, plus the 0.02 eV by which relaxing widened it at the cell's k-point.", "With r²SCAN, VASP also relaxed the states that are stable or nearly so in a larger supercell, of 234 atoms whose images lie 13.5 Å apart, and corrected them likewise. That changed their energies by 0.00 eV at 0 and −0.02 eV at −1. HSE06 wasn't run in that cell, and its energies at those charges are given the same changes.", "As the Fermi level rises through the gap, the defect's charge goes from 0 to −1. (0/−1) isn't settled: at a charge of 0, the study in r²SCAN, with self-interaction taken out, traps its hole, and the hybrid binds it less than that study does, and by under 0.6 eV if at all, starting from a structure from that study. It isn't known whether the defect can turn positive.", "Counting from the valence-band top, the study from r²SCAN's energies, in HSE06's gap of 3.74 eV on r²SCAN's structure, has (0/−1) at 0.68 eV. That study's energy at a charge of 0 isn't plain r²SCAN's, whose self-interaction tends to spread a carrier. The trapped hole's energy is taken from its orbital, as calculated in the same structure without that carrier.", "At a charge of −1, it has 6 O at 1.88 to 1.92 Å, where Ge had 6 O at 1.87 to 1.91 Å.", "At a charge of +1 it can rearrange, but the best such structure that was found misses being stable by 0.39 eV where it comes nearest: it has 6 O at 1.77 to 1.94 Å, where Ge had 6 O at 1.87 to 1.91 Å, and lies 0.3 Å off the site, and one O atom has moved 0.8 Å off its site.", "The defect's own relaxation in HSE06 gained 0.04 eV at +1 and 0.02 eV at −1. With self-interaction taken out, the study in r²SCAN traps a hole 0.68 eV from the valence-band top, at a charge of 0. Methods can differ by half an eV or more on such a carrier, even on one structure.", "These further numbers aren't settled. A state at a charge of 0 isn't counted, since a carrier is bound less than in r²SCAN with its self-interaction taken out. If it is counted, then by HSE06's own states, at +1, 0 and −1, (0/−1) lies 0.25 eV above the valence-band top.", "No starting structure put a second hole into the first one's distortion, so a state with two may lie lower than any here, which would deepen its level or add one.", "HSE06 often makes so wide a gap too narrow, by a few tenths of an eV or, in the widest, by over 2 eV, so levels may lie further from one edge or both than is given, and one just inside the true gap may be missed."]}, "run_times": {"this_property": ["Our DFT code, r²SCAN single point (6 atoms, 160 k-points): 4 s on 4 vCPUs (AMD EPYC).", "Our DFT code, HSE06 single point (6 atoms, 200 k-points): 10 s on 16 vCPUs (AMD EPYC).", "Our DFT code, r²SCAN single point with band energies (6 atoms, 490 k-points, bands at 4 k-points): 6 s on 4 vCPUs (AMD EPYC).", "Our DFT code, r²SCAN DFPT Γ-point phonons, permittivity and Born charges with their ground state (6 atoms, 250 k-points, 250-point k-mesh for the density and further k-points of its own for the field's response): 24 s on 4 vCPUs (AMD EPYC).", "pydefect, finite-size charge corrections, 20 runs: 2 to 3 s each on 4 vCPUs (AMD EPYC), summing to 59 s.", "Its runs, timed or not, include those on the perfect crystal, and the semilocal search for the defect's structures."]}}